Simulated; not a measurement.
{"formula": "Ti3BrCl7", "space_group": "P1", "property": "orbital make-up of the electronic states", "method": {"name": "r²SCAN+U+rVV10 (U = 1.4 eV on Ti), with Löwdin's projections of the states", "program": "our DFT code", "known_error": "In our tests on eleven compounds of Cr to Ni, VASP's U, which acts on other orbitals than our DFT code's, gave the d states 1 to 9 points more of the valence edge, in one made the lowest empty state another band's, and moved the d states' centre up by up to 0.4 eV and the anion's p down by up to 0.6 in the five where those were compared, while another choice of orbitals often changes a share by 10 to 60% of itself."}, "notes": ["Our DFT code projects the states on free atoms' orbitals, made orthogonal by Löwdin's method, and our own script averages over energy, so counts and shares are approximate.", "A shell's centre is the mean energy of the middle 80% of its filled states, over all its element's atoms, and its marks are the means around their 10% and 90% points. Its count includes its share of the bonds, so a formally empty shell has one too.", "Energies are from the valence-band top, and states are counted down to −17 eV. A shell may have gaps between its marks, so its centre is a mean and needn't be a level. Weight in a distant band can pull a mark far out, and the centre too.", "The U lowers the filled states of the shell that it acts on and raises the empty ones, so these figures depend on its size.", "The shares of the highest filled and the lowest empty state are means over any states that are degenerate with them. Those within 0.3 eV can differ, since a flatter band nearby can outweigh that state.", "The rest of the states lies in shells that aren't named, such as most elements' outer s, or in no orbital, as between the atoms. Most metals' empty p shells aren't projected on, so their neighbours' counts and shares take in part of that weight.", "These states are calculated without spin–orbit coupling, which would split Br 4p.", "The remaining notes are on the crystal's structure and ground state.", "In our tests on five chlorides and bromides, the gap in r²SCAN with a U was up to 1.5 eV too narrow.", "r²SCAN+U+rVV10 can choose the wrong magnetic order, or give one to a crystal that really has none.", "With a U, an order of the d orbitals can distort a crystal far more than it really does."], "caution": "The crystal's structure or ground state is in some doubt; see the notes after the results.", "structure": {"cell": {"a": 5.943, "b": 7.085, "c": 7.153, "alpha": 60.85, "beta": 89.98, "gamma": 89.83}, "sites": [["Ti", "1a", 0, 0, 0], ["Ti", "1a", 0.0005, 0.0129, 0.4933], ["Ti", "1a", 0.9984, 0.5266, 0.995], ["Br", "1a", 0.7266, 0.183, 0.1648], ["Cl", "1a", 0.221, 0.3402, 0.8498], ["Cl", "1a", 0.2234, 0.3449, 0.3261], ["Cl", "1a", 0.2288, 0.8502, 0.3348], ["Cl", "1a", 0.2527, 0.8467, 0.8204], ["Cl", "1a", 0.7598, 0.679, 0.1563], ["Cl", "1a", 0.7716, 0.6865, 0.6674], ["Cl", "1a", 0.773, 0.1636, 0.665]], "relaxed_in": "r²SCAN+U+rVV10 (U = 1.4 eV on Ti)", "starting_structure": "a calculated one from the Alexandria database"}, "values": {"filled_shells": {"Ti 3d": {"electrons_per_atom": 2.5, "centre_eV": -2.56, "lower_mark_eV": null, "upper_mark_eV": -0.1}, "Br 4p": {"electrons_per_atom": 5.3, "centre_eV": -3.86, "lower_mark_eV": -5.3, "upper_mark_eV": -2.7}, "Cl 3p": {"electrons_per_atom": 5.4, "centre_eV": -3.95, "lower_mark_eV": -5.4, "upper_mark_eV": -2.5}}, "shares_within_0.3_eV_of_the_valence_band_top_percent": {"Ti 3d": 87, "Cl 3p": 8, "Br 4p": 2, "the rest": 2}, "shares_within_0.3_eV_of_the_conduction_band_bottom_percent": {"Ti 3d": 89, "Cl 3p": 8, "Br 4p": 1, "the rest": 2}, "shares_of_the_highest_filled_state_percent": {"Ti 3d": 87, "Cl 3p": 9, "Br 4p": 3, "the rest": 2}, "shares_of_the_lowest_empty_state_percent": {"Ti 3d": 90, "Cl 3p": 7, "Br 4p": 1, "the rest": 2}}, "ground_state": {"method": "r²SCAN+U+rVV10", "program": "our DFT code", "energy_above_hull_meV_per_atom": 7, "magnetic_order": "antiferromagnetic"}, "notes_on_the_results": {"notes": ["Part of Ti 3d lies far down, among the s bands, which pull its lower mark down to −7.4 eV, so that isn't given as a value.", "The remaining notes are on the crystal's structure and ground state.", "The crystal's relaxation began in space group P3m1 with 11 atoms in the primitive cell, and didn't keep that symmetry.", "Against the structure on which the magnetic orders were first compared, the lowest one's relaxation strains the crystal by up to 1.1% and shifts atoms by up to 0.13 Å.", "The electrons with a U may settle in several states, and this is the lowest that a search found in this cell."]}, "run_times": {"this_property": ["Our DFT code, r²SCAN+U+rVV10 single point with density of states (22 atoms, 36 k-points, 441-point k-mesh for the density of states, spin-polarised): 4.2 min on 16 vCPUs (Intel Xeon)."]}}